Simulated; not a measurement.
{"formula": "FePd9Al2", "space_group": "P4/mmm", "property": "orbital make-up of the electronic states", "method": {"name": "r²SCAN, with Löwdin's projections of the states", "program": "our DFT code", "known_error": "In our tests on 61 crystals, our DFT code and VASP agreed within 0.05 eV on a centre and 1 point on a share nine times in ten, but another choice of orbitals often changes a share by 10 to 60% of itself, and typically moves a centre by 0.1 eV, or by 0.3 for an early metal's d and 0.7 for a metal's p."}, "notes": ["Our DFT code projects the states on free atoms' orbitals, made orthogonal by Löwdin's method, and our own script averages over energy, so counts and shares are approximate.", "A shell's centre is the mean energy of the middle 80% of its filled states, over all its element's atoms, and its marks are the means around their 10% and 90% points. Its count includes its share of the bonds, so a formally empty shell has one too.", "Energies are from the Fermi level, and states are counted down to −12 eV, or −17 for Al 3p. A shell may have gaps between its marks, so its centre is a mean and needn't be a level. Weight in a distant band can pull a mark far out, and the centre too.", "Densities of states are of both spins, and are converged to about 5%, except beside narrow peaks and in dips. Those at the Fermi level are averaged over about 0.1 eV, so beside a steep edge they take in its tail.", "The rest of the states lies in shells that aren't named, such as most elements' outer s, or in no orbital, as between the atoms. Most metals' empty p shells aren't projected on, so their neighbours' counts and shares take in part of that weight.", "The remaining notes are on the crystal's structure and ground state.", "r²SCAN puts the magnetic metals Cr, Fe and Co too low in energy beside many of their compounds, so one that has been made can seem unstable, most of all where that element is among its competing phases.", "r²SCAN can give a metal moments that are too large, or that the real one lacks, and can choose the wrong order."], "structure": {"cell": {"a": 3.88, "c": 11.532}, "sites": [["Fe", "1a", 0, 0, 0], ["Pd", "1c", 0.5, 0.5, 0], ["Pd", "2e", 0, 0.5, 0.5], ["Pd", "2h", 0.5, 0.5, 0.3327], ["Pd", "4i", 0, 0.5, 0.1656], ["Al", "2g", 0, 0, 0.3341]], "relaxed_in": "r²SCAN", "starting_structure": "a calculated one, made by putting other elements into a structure from the Materials Project or the Crystallography Open Database and relaxing it with the learned potential PET-OMat"}, "values": {"filled_shells": {"Fe 3d": {"electrons_per_atom": 6.3, "centre_eV": -4.01, "lower_mark_eV": -5.5, "upper_mark_eV": -1.2}, "Pd 4d": {"electrons_per_atom": 9.3, "centre_eV": -2.88, "lower_mark_eV": -4.9, "upper_mark_eV": -0.9}, "Al 3p": {"electrons_per_atom": 1.9, "centre_eV": -3.91, "lower_mark_eV": -6.0, "upper_mark_eV": -1.2}}, "states_at_the_fermi_level_per_eV_per_atom": 0.69, "mean_states_per_eV_per_atom_in_ranges_from_the_fermi_level": {"−1.5 to 0 eV": 1.11, "−0.3 to 0 eV": 0.93, "0 to 0.3 eV": 0.48, "0 to 1.5 eV": 0.46}, "shares_at_the_fermi_level_percent": {"Pd 4d": 74, "Fe 3d": 6, "Al 3p": 3, "the rest": 18}, "states_at_the_fermi_level_per_eV_per_atom_of_its_element": {"Fe 3d": 0.46, "Pd 4d": 0.68, "Al 3p": 0.13}}, "ground_state": {"method": "r²SCAN", "program": "our DFT code", "energy_above_hull_meV_per_atom": 37, "magnetic_order": "antiferromagnetic"}, "notes_on_the_results": {"notes": ["Within 1.5 eV of the Fermi level the density of states, per eV and atom and averaged over about 0.1 eV, is highest (1.99) at the lower end of that range. Within 1.5 eV of the Fermi level it is lowest (0.25) at the upper end of that range."]}, "run_times": {"this_property": ["Our DFT code, r²SCAN single point with density of states (24 atoms, 243 k-points, 867-point k-mesh for the density of states, spin-polarised): 69 s on 16 vCPUs (AMD EPYC)."]}}